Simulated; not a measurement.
{"formula": "AgAlSeS", "space_group": "I2_12_12_1", "property": "refractive index and optical absorption", "method": {"name": "r²SCAN by independent particles, moved to HSE06's gap, without excitons, local fields, phonons or spin–orbit coupling", "program": "dft", "known_error": "In our tests on 54 crystals with direct gaps over 1.2 eV, it missed the refractive index measured below the gap by 3% on average, while Abbe numbers were about a quarter too high, and absorption near the edge was often only half the measured."}, "notes": ["The onsets share the error of HSE06's gap. In our tests on 80 compounds of Cu or Ag, HSE06 missed the measured gap by 0.35 eV on average, and was usually too narrow.", "The remaining notes are on the crystal's structure and ground state.", "r²SCAN puts Cu's and Ag's filled d levels too high, so such a compound's gap is typically 0.6 to 1.1 eV too narrow, and can close."], "values": {"refractive_index_at_long_wavelengths": 2.35, "electronic_permittivity": 5.52, "refractive_index_at_589_nm": 2.47, "refractive_index_at_589_nm_by_polarisation": {"along a": 2.47, "along b": 2.5, "along c": 2.44}, "birefringence_at_long_wavelengths": 0.06, "birefringence_at_589_nm": 0.062, "abbe_number": null, "onset_of_direct_absorption_at_1_per_μm_eV": 2.87, "onset_above_band_gap_eV": 0.2, "onset_of_direct_absorption_at_10_per_μm_eV": 4.12, "direct_absorption_at_589_nm_per_μm": 0, "efficiency_of_an_ideal_solar_cell_0.5_μm_thick_by_direct_absorption_percent": 5.9}, "structure": {"cell": {"a": 5.763, "b": 5.96, "c": 10.63}, "sites": [["Ag", "4c", 0, 0.25, 0.1068], ["Al", "4c", 0, 0.25, 0.6213], ["Se", "4a", 0.2801, 0, 0.25], ["S", "4b", 0.25, 0.5515, 0]], "relaxed_in": "r²SCAN", "starting_structure": "a calculated one from the Open Quantum Materials Database"}, "ground_state": {"method": "r²SCAN", "program": "dft", "energy_above_hull_meV_per_atom": 4, "magnetic_order": "none"}, "notes_on_the_results": {"notes": ["Every transition is moved up by 0.57 eV, which makes the least direct gap 2.74 eV, as in HSE06. The band gap in HSE06 is 2.67 eV, and without phonons nothing is absorbed between the two.", "The transition across r²SCAN's least direct gap, at Γ, is allowed: its Kane energy 2|p|²/m is 2.11 eV, as a mean over polarisations (0.00 along a, 0.00 along b and 6.3 along c). Another strong transition lies only 0.13 eV higher, and isn't counted.", "Some polarisation reaches 1 per μm at 2.77 eV, and at 3.11 eV all of them do, a spread of 0.35 eV. By axis, it is first reached at 2.90 eV along a, 3.11 eV along b and 2.77 eV along c.", "Up to 10 eV, the mean ε₂, smoothed, has peaks of 7.5 at 5.5 eV and 8.5 at 7.5 eV.", "The mean index rises by 0.1084 from 656 to 486 nm, for an Abbe number of 13.6, which doesn't count, since the crystal absorbs at or near those wavelengths.", "Sunlight (AM1.5G) offers 4.3 mA/cm² above the band gap of 2.67 eV, of which a film 500 nm thick on a mirror, with no reflection at its front, absorbs 2.7 by direct transitions. With only the radiative loss of a perfect absorber with that gap, a film's efficiency would be 5.9%."]}, "run_times": {"this_property": ["HSE06 single point with band energies (8 atoms, 4×4×4 k-mesh, bands at 3 k-points): 31 s on 16 vCPUs (AMD EPYC).", "r²SCAN single point with independent-particle optics, 2 runs (8 atoms, 96 k-points): 8 s (1 k-point for the optics, 15 empty bands) and 89 s (35 empty bands) on 4 vCPUs (AMD EPYC).", "Together these used 15 vCPU-minutes."]}}